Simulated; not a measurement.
{"formula": "GeSb4S7", "space_group": "P-3m1", "property": "band gap under pressure", "method": {"name": "r²SCAN+rVV10, from cells of slightly less and more volume with the shape and atoms relaxed, at 0 K", "program": "dft", "known_error": "In our tests of r²SCAN on nine mostly stiff crystals without moments, the gap's dE/d ln V was on average 1.0 eV from the measured one and its dE/dP 7 meV per GPa, though a soft crystal's error per GPa can be many times that."}, "notes": ["Its molecules, chains or layers are only weakly bound to one another, so the modulus, and any slope per GPa, is rough.", "The slopes leave out spin–orbit coupling, which can change them.", "The remaining notes are on the crystal's structure and ground state.", "Without spin–orbit coupling, a narrow gap in r²SCAN+rVV10 of a compound of Sb, Te, Hg or Tl can be too wide as well as too narrow."], "caution": "Some of these results are doubtful; see the notes after them.", "values": {"gap_slope_with_pressure_meV_per_GPa": null, "gap_slope_with_log_volume_eV": null, "least_direct_gap_slope_with_log_volume_eV": null, "hydrostatic_bulk_modulus_GPa": 34.1}, "structure": {"cell": {"a": 3.877, "c": 21.718}, "sites": [["Ge", "1a", 0, 0, 0], ["Sb", "2d", "1/3", "2/3", 0.1544], ["Sb", "2d", "1/3", "2/3", 0.4164], ["S", "1b", 0, 0, 0.5], ["S", "2c", 0, 0, 0.22], ["S", "2d", "1/3", "2/3", 0.6496], ["S", "2d", "1/3", "2/3", 0.9299]], "relaxed_in": "r²SCAN+rVV10", "starting_structure": "a calculated one from the Open Quantum Materials Database"}, "ground_state": {"method": "r²SCAN+rVV10", "program": "dft", "energy_above_hull_meV_per_atom": 87, "band_gap_eV": 0.57, "band_gap_with_spin_orbit_eV": 0.49, "magnetic_order": "none"}, "notes_on_the_results": {"notes": ["With 2% less and more volume (steps of 0.02 in ln V), and the shape and atoms relaxed, the pressure changes by +0.77 and −0.59 GPa, which is a bulk modulus of 34.1 GPa. Each 1% of volume changes a by 0.15% and c by 0.70%.", "The r²SCAN+rVV10 gap changes by −89 meV when squeezed and by +78 meV when stretched. Those make no single slope. The squeezed side alone gives a dE/d ln V of 4.46 eV and the stretched side 3.90, and neither counts as a result.", "The least direct gap changes by −89 meV when squeezed and by +78 meV when stretched. Those make no single slope. The squeezed side alone gives a dE/d ln V of 4.46 eV and the stretched side 3.90, and neither counts as a result.", "The remaining notes are on the crystal's structure and ground state.", "Another structure of this formula, one built by analogy with a form of SnSb₄S₇, in space group P2_1/m, whose strongest bonds, judged by their lengths, form chains, lies 62 meV per atom below the crystal."]}, "run_times": {"this_property": ["r²SCAN+rVV10 relaxation in a fixed cell, 5 runs (12 atoms, 200 k-points): from 8 s (3 steps) to 15 s (4 steps) on 16 vCPUs (AMD EPYC), summing to 58 s.", "r²SCAN+rVV10 single point with band energies, 3 runs (12 atoms, 144 k-points, bands at 26 k-points): 6 to 7 s each on 16 vCPUs, summing to 20 s.", "Together these used 21 vCPU-minutes."]}}